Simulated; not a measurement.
{"formula": "CoTiO3", "space_group": "R-3", "property": "the optical frequencies, with the atoms that move in each", "method": {"name": "lattice dynamics at Γ, starting from the crystal as relaxed in PBE", "program": "our DFT code", "run_in": "PBE", "as_run": ["Our DFT code calculated the vibrations at Γ by perturbation theory in PBE, for the relaxed crystal, in its magnetic order."], "in_general": "The harmonic frequencies at the zone centre of the primitive cell are calculated in the ground state's own method and magnetic order, for a metal or an insulator. They leave out the longitudinal shift, anharmonicity and the rest of the zone, so they can't show that a crystal is stable. Against 15 or more crystals' measurements, r²SCAN's and HSE06's highest frequency was typically 2 or 3% off, more if soft. Our DFT code gives the force constants, or VASP the forces on displaced atoms, from which our own scripts take them. The scripts impose the crystal's symmetry and the acoustic sum rule, and find the modes."}, "notes": ["Our DFT code calculated the vibrations at Γ by perturbation theory in PBE, for the relaxed crystal, in its magnetic order."], "values": {"lowest_optical_vibration_at_Γ_in_cm⁻¹": 154, "highest_vibration_at_Γ_without_the_longitudinal_shift_in_cm⁻¹": 636}, "structure": {"cell": {"a": 5.063, "c": 13.997}, "sites": [["Co", "6c", 0, 0, 0.1476], ["Ti", "6c", 0, 0, 0.3552], ["O", "18f", 0.018, 0.3663, 0.9202]], "relaxed_in": "PBE", "starting_structure": "a measured one from the Crystallography Open Database"}, "notes_on_the_results": {"notes": ["Optical vibrations at Γ in cm⁻¹, each with the element that has the largest share of its kinetic energy: 154 (90% Co), 164 (×2, 89% Co), 215 (×2, 44% Ti), 219 (89% Ti), 236 (51% Co), 258 (×2, 96% O), 272 (×2, 74% O), 305 (×2, 50% Ti), 344 (61% O), 364 (99% O), 386 (×2, 94% O), 426 (×2, 68% O), 441 (99% O), 441 (66% O), 473 (×2, 87% O), 566 (×2, 87% O), 629 (95% O), 636 (99% O). In a polar crystal these are the transverse frequencies.", "Each element's frequency in cm⁻¹, if one of its atoms moved in every primitive cell, all in step, with the other atoms held, as a root mean square over sites and directions: Co 189, Ti 311 and O 417. The root mean square of all the frequencies at Γ, with the three acoustic ones as zero, is 362 cm⁻¹."]}, "run_times": {"this_calculation": ["Our DFT code, PBE DFPT Γ-point phonons with their ground state (20 atoms, 242 k-points, spin-polarised): 45 min on 16 vCPUs (Intel Xeon)."]}}